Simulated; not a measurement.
{"formula": "Ta11W", "space_group": "Cmmm", "property": "electric field gradients and quadrupole couplings", "method": {"name": "r²SCAN", "program": "dft", "known_error": "In our tests on 74 crystals, 83 quadrupole couplings of various elements lay typically 10% from the measured ones, and within 25% four times in five, though small ones can be far off."}, "notes": ["Spin–orbit coupling is left out, which can move the gradients at and beside Ta and W. In our tests it moved some heavy elements' by next to nothing, and Bi's in Bi₂Se₃ by over half."], "caution": "Some of these results are doubtful; see the notes after them.", "structure": {"cell": {"a": 4.652, "b": 13.973, "c": 6.588}, "sites": [["Ta", "2a", 0, 0, 0], ["Ta", "4i", 0, 0.3329, 0], ["Ta", "4j", 0, 0.331, 0.5], ["Ta", "4l", 0, 0.5, 0.2558], ["Ta", "8n", 0, 0.1636, 0.2526], ["W", "2d", 0, 0, 0.5]], "relaxed_in": "r²SCAN", "starting_structure": "a guess, made by putting other elements into another crystal's structure, and relaxing or resizing it with learned potentials"}, "values": {"sites": null}, "ground_state": {"method": "r²SCAN", "program": "dft", "energy_above_hull_meV_per_atom": 14, "magnetic_order": "none"}, "notes_on_the_results": {"notes": ["The gradients are for atoms at rest. Vzz is the tensor's principal value of largest size, in 10²¹ V/m², and η its asymmetry. C_Q is the size of eQVzz/h, for ¹⁸¹Ta, which has spin 7/2 and Q = +3170 mb (Stone, IAEA, INDC(NDS)-0833, 2021). A site's number counts its element's sites in the structure's order. None is given as a value, since a gradient at Ta didn't settle.", "The gradient at Ta1 didn't settle, since its Vzz of about −0.82 changes by 0.48 on a coarser mesh of k-points.", "The gradient at Ta2 didn't settle, since its Vzz of about +0.74 changes by 0.35 on a coarser mesh of k-points.", "At Ta3, Vzz = −1.30 along b and η = 0.72, so ¹⁸¹Ta has C_Q = 99.9 MHz and its highest NQR line at 20.2 MHz. A coarser mesh of k-points changes it by 13%.", "At Ta4, Vzz = −5.00 along a and η = 0.03, so ¹⁸¹Ta has C_Q = 383 MHz and its highest NQR line at 82.2 MHz. A coarser mesh of k-points changes it by 7%.", "At Ta5, Vzz = −2.88 along its bonds to Ta and W and η = 0.84, so ¹⁸¹Ta has C_Q = 221 MHz and its highest NQR line at 43.7 MHz. A coarser mesh of k-points changes it by 7%.", "By Löwdin's projections, Ta3's d orbitals hold 4.12 electrons, and dxy + dx²−y² − (dxz + dyz)/2 − dz² is 0.00, with z along the axis of Vzz; Ta4's d orbitals hold 4.09 electrons, and dxy + dx²−y² − (dxz + dyz)/2 − dz² is +0.01, with z along the axis of Vzz; Ta5's d orbitals hold 4.14 electrons, and dxy + dx²−y² − (dxz + dyz)/2 − dz² is +0.04, with z along the axis of Vzz. These counts move charge from anions to cations, so they compare only between sites with like neighbours, and to about 0.03 electron. A positive imbalance makes Vzz more positive, but uneven p orbitals, which aren't counted, often outweigh it.", "Vzz at other sites: W −2.74.", "At another element's site that isn't called unsure, a coarser mesh of k-points may change the gradient by up to a quarter, or by 0.04 × 10²¹ V/m² where it is small."]}, "run_times": {"this_property": ["r²SCAN single point with electric field gradients, 2 runs (12 atoms): 11 s (432 k-points) and 15 s (900 k-points) on 16 vCPUs (AMD EPYC).", "r²SCAN single point (12 atoms, 432 k-points): 14 s on 16 vCPUs (AMD EPYC).", "Together these used 11 vCPU-minutes."]}}